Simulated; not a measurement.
{"formula": "RbAuI2Br2", "space_group": "P2_1/c", "property": "Bader charges", "method": {"name": "r²SCAN+rVV10, with Bader's analysis of the density", "program": "our DFT code", "known_error": "In our tests on over 100 crystals, our DFT code's and VASP's mean charges of an element differed by 0.01 e in the median, and by about 0.3 e at most, in perchlorates, where our DFT code's match a calculation with all the electrons."}, "notes": ["A Bader charge is not an oxidation state: in a salt it's usually smaller, and in an alloy it also counts how the atoms share the space.", "Our own script averages the atoms' charges, and gives any maximum of the density on a bond between two like atoms of a non-metal or metalloid to those atoms.", "The values leave out spin–orbit coupling.", "The remaining notes are on the crystal's structure and ground state.", "In our tests on compounds of Rh, Ir, Pd, Pt or Au with oxygen or a halogen, the gap in r²SCAN+rVV10 was typically 30 to 50% narrower than HSE06's, which may itself be too wide.", "With spin–orbit coupling a gap in r²SCAN+rVV10 is usually too narrow, so it needn't be nearer the real one than the gap without."], "structure": {"cell": {"a": 7.464, "b": 6.369, "c": 10.419, "beta": 120.15}, "sites": [["Rb", "2a", 0, 0, 0], ["Au", "2d", 0.5, 0, 0.5], ["I", "4e", 0.4521, 0.1776, 0.8228], ["Br", "4e", 0.1208, 0.5328, 0.8769]], "relaxed_in": "r²SCAN+rVV10", "starting_structure": "a calculated one, made by putting other elements into a structure from the Materials Project or the Crystallography Open Database and relaxing it with the learned potential PET-OMat"}, "values": {"mean_charges_e": {"Rb": 0.86, "Au": 0.31, "I": -0.2, "Br": -0.39}, "mean_basin_volumes_Å3": {"Rb": 29.3, "Au": 23.5, "I": 44.1, "Br": 36.6}}, "ground_state": {"method": "r²SCAN+rVV10", "program": "our DFT code", "energy_above_hull_meV_per_atom": 0, "magnetic_order": "none"}, "run_times": {"this_property": ["Our DFT code, r²SCAN+rVV10 single point with Bader charges (12 atoms, 90 k-points): 15 s on 16 vCPUs (Intel Xeon)."]}}